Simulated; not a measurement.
{"fragment": "C2H2", "formula": "C2H2", "face": "Ru(10-11)", "about": "Part of a network of reactions for the thermal atomic layer deposition of Ru on itself. The slab was cut from the crystal at rev-vdW-DF2's lattice (a = 2.711, c = 4.276 Å), and is 6.5 Å thick, with its lowest 50% of atoms held. In rev-vdW-DF2 its surface energy is 10% above that of the lowest face that was tried, (0001). In rev-vdW-DF2's tests of this slab with Cl, CO and an adatom, a finer k-mesh than the energies' moved an energy of adsorption by up to 0.02 eV (1.0%), a wider cell (where the site was the same) by 0.008 eV (0.4%), and more held layers by 0.09 eV (4.8%), where the percentages are of those energies' mean size.", "method": "Plane-wave PAW DFT. rev-vdW-DF2 made the structures and vibrations, from starts that learned potentials proposed, and r²SCAN+rVV10, optB88-vdW and RPBE are single points on those structures. optB88-vdW is close kin to rev-vdW-DF2, so their agreement shows little, and RPBE has no dispersion, so it binds large fragments too weakly. A star marks what is adsorbed. Each fragment is alone in its cell on a clean face, where a film that grows is crowded and rough. Energies are electronic, with no zero-point energy unless they say so. The slab is Ru56, with its lowest 28 atoms held, in a cell of 0.93 nm² by 22.5 Å, with a dipole correction. Its k-mesh is 2×2 shifted for structures and 3×3 for energies, which are extrapolated from a Gaussian smearing of 0.2 eV. Each energy had a search for lower electronic states. rev-vdW-DF2's also tested for a magnet, and the other methods have spin only where it found one. Free molecules and solids were relaxed in rev-vdW-DF2 too, in cells and meshes of their own, and each method has one cutoff for them and the slab. Atoms count as bonded within 1.22 times the sum of their covalent radii plus 0.1 Å, and hollows of different stacking aren't told apart. Wavenumbers are with the slab held still, so by the reduced mass the stretch of a bond to one of its atoms is too low, by up to about half where that atom is much the lighter.", "search": "The learned potential PET-MAD relaxed 40 starts, which were made by docking it at random sites. It then tried 16 changes to the lowest. Another learned potential relaxed 96 more starts. DFT relaxed 5 of the proposed structures.", "known_errors": ["Against 9 binding energies of H, O and small molecules on Ru, Rh and Ir, derived from measurements, the mean absolute error was 0.33 eV (29% of the mean size) in rev-vdW-DF2, 0.49 (43%) in r²SCAN+rVV10, 0.33 (29%) in optB88-vdW and 0.29 (25%) in RPBE. In rev-vdW-DF2, all of them were too strong. RPBE's error is mostly that of NH₃ and two alkanes, which it binds too weakly or not at all. In rev-vdW-DF2, 7 differences between them of over 0.2 eV (0.61 on average) were 25% off, and 100% had the right sign. So rev-vdW-DF2 missed our pass mark (0.2 eV and 25%, with differences under 50% off and 85% right in sign). Trends between faces are barely tested. No measured case had a halogen, a precursor or a large ligand, or was on Mo or a compound.", "A random 75 early fragments were searched again, about three times as hard and from another seed. In rev-vdW-DF2 that found a state over 0.1 eV lower (3% of a mean formation energy) in 6 of them, by at most 0.8 eV. The larger ones among them had had about 50 to 65 starts on PET-MAD, where later ones have 112."], "adsorption_energy_eV": {"reaction": "C2H2(g) → C2H2*", "rev-vdW-DF2": -3.41, "r²SCAN+rVV10": -3.71, "optB88-vdW": -3.18, "RPBE": -2.61, "range": "1.10 eV, 34% of their mean size (0.53 eV without RPBE)", "signs": "agree"}, "formation_energy_eV": {"reaction": "2 CH4(g) → C2H2* + 3 H2(g)", "rev-vdW-DF2": 1.1, "r²SCAN+rVV10": 1.2, "optB88-vdW": 1.25, "RPBE": 1.92, "range": "0.82 eV, 60% of their mean size (0.15 eV without RPBE)", "signs": "agree"}, "desorption": {"about": "Whole, by detailed balance with an ideal gas, assuming that every collision sticks with no barrier, on 15 sites a nm². It may react sooner. The adsorbate's atoms vibrate harmonically on a rigid slab, with imaginary modes and those under 50 cm⁻¹ raised to that, which understates the entropy of what is loosely bound.", "°C": [200, 300, 400], "rev-vdW-DF2_zero_point_change_on_adsorbing_eV": 0.05, "free_energy_of_adsorption_at_10_Pa_eV": {"rev-vdW-DF2": [-2.19, -1.94, -1.68], "r²SCAN+rVV10": [-2.5, -2.24, -1.99], "optB88-vdW": [-1.96, -1.71, -1.46], "RPBE": [-1.4, -1.15, -0.89]}, "log10_rate_constant_per_s": {"rev-vdW-DF2": [-19.1, -12.9, -8.5], "r²SCAN+rVV10": [-22.4, -15.6, -10.8], "optB88-vdW": [-16.7, -10.9, -6.8], "RPBE": [-10.7, -5.9, -2.6], "range": [11.7, 9.7, 8.2], "range_without_RPBE": [5.7, 4.7, 4.0]}}, "in_rev-vdW-DF2": {"bonded": "C to 3 Ru (×2)", "bonds_to_the_slab_Å": {"C1–Ru(s)": [2.13, 2.18, 2.2], "C3–Ru(s)": [2.12, 2.16, 2.19]}, "own_bonds_Å": {"C1–H2": 1.1, "C1–C3": 1.44, "C3–H4": 1.1}, "bader_charge_e": -0.66, "bader_charges_e": {"C1": -0.4, "H2": 0.08, "C3": -0.42, "H4": 0.08}, "work_function_eV": {"clean": 5.2, "with_it": 4.77}, "d_band_centre_of_the_bonded_atoms_when_clean_eV": -1.38, "largest_move_of_a_slab_atom_Å": 0.08, "wavenumbers_cm-1": "208 277 312 439 500 712 815 837 1063 1075 2974 2986", "poses_and_their_eV_above_it_on_the_structures_mesh": [["C to 3 Ru (×2)", 0.0], ["C to 2 Ru (×2)", 0.05], ["C to 2 Ru; C to 3 Ru", 0.05], ["C to 3 Ru; C to 2 Ru", 0.07], ["C to 3 Ru; C to 4 Ru", 0.22]], "structure_Å": "C1 0.00 0.00 1.36; H2 -0.36 -0.46 2.29; C3 0.66 1.27 1.42; H4 0.79 1.77 2.40; Ru(s) -0.64 1.36 -0.25; Ru(s) -0.61 -1.36 -0.23; Ru(s) 1.67 -0.05 0.04; Ru(s) 1.61 2.68 0.04"}, "run_times": ["a search for a fragment's poses with the learned potential PET-MAD (60 atoms): 196 s on 16 vCPUs (Intel Xeon).", "relaxations with a learned potential, and not DFT (60 atoms): 12 s on one shared H100.", "rev-vdW-DF2 relaxation of a slab, 6 runs (56 to 60 atoms): 27 to 99 s each on 16 vCPUs (AMD EPYC, Intel Xeon).", "rev-vdW-DF2 single point on a slab, with a search for lower electronic states, 4 runs (56 to 60 atoms): 19 to 713 s each on 16 vCPUs (AMD EPYC, Intel Xeon).", "r²SCAN+rVV10 single point on a slab, with a search for lower electronic states, 2 runs (56 to 60 atoms): 134 to 169 s each on 16 vCPUs (AMD EPYC, Intel Xeon).", "optB88-vdW single point on a slab, with a search for lower electronic states, 2 runs (56 to 60 atoms): 45 to 148 s each on 16 vCPUs (AMD EPYC, Intel Xeon).", "RPBE single point on a slab, with a search for lower electronic states, 2 runs (56 to 60 atoms): 24 to 65 s each on 16 vCPUs (AMD EPYC, Intel Xeon).", "rev-vdW-DF2 force constants of an adsorbate by finite differences in the DFT code (60 atoms): 402 s on 16 vCPUs (Intel Xeon)."]}